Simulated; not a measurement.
{"formula": "RbK2NpF6", "space_group": "P2_1/c", "property": "magnetic ground state among collinear orders", "method": {"name": "r²SCAN", "program": "dft", "known_error": "On compounds of Ce, Yb and the actinides in our tests, it told rightly whether a magnet has a net moment or is an antiferromagnet in 29 of 41, and gave moments to 30 of 43 that have no magnetic order."}, "notes": ["The moments are spins alone, and a site's is that within a sphere whose radius is about 0.4 of its atom's shortest bond.", "The values with spin–orbit coupling rest on a further run, with no atom moved and the spins started along c. All the others leave it out. A small change in an actinide's spin doesn't show that the coupling matters little.", "A partly filled 5f shell has several states in r²SCAN, and a calculation can end in one that is up to 0.1 eV per atom above the lowest, with another gap and another ranking of the magnetic orders.", "The moments on neptunium are the spins alone, without the orbital moment, which opposes the spin and is usually as large or larger. The real moments on neptunium, and their order, may be quite different, or they may vanish.", "r²SCAN puts the filled 5f levels of neptunium too high and the empty ones too low, so the real gap may be much wider than r²SCAN's, as it was by 1.5 to 2 eV in our tests of three dioxides.", "With spin–orbit coupling a gap in r²SCAN is usually too narrow, so it needn't be nearer the real one than the gap without."], "caution": "Some of these results are doubtful; see the notes after them.", "values": {"magnetic_order": "ferromagnetic", "kind_of_order_is_decided_in_this_method": false, "net_moment_μB_per_formula_unit": 4.0, "magnetisation_T": 0.22, "site_moments_μB": {"Np": 3.42}, "with_spin_orbit": {"sizes_of_spin_moments_μB": {"Np": 3.3}, "net_spin_moment_μB_per_formula_unit": 3.88}, "without_it_on_the_same_k_points": {"sizes_of_spin_moments_μB": {"Np": 3.42}, "net_spin_moment_μB_per_formula_unit": 4.0}, "list_of_orders": [{"order": "parallel spins", "energy_meV_per_magnetic_atom": 0}, {"order": "spins opposed in half of the Np–Np pairs at 6.55 Å, all at 6.58 Å and all at 6.83 Å", "energy_meV_per_magnetic_atom": 0.0}, {"order": "spins opposed in none of the Np–Np pairs at 6.55 Å, all at 6.58 Å and none at 6.83 Å", "energy_meV_per_magnetic_atom": 0.0}, {"order": "spins opposed in half of the Np–Np pairs at 6.55 Å, none at 6.58 Å and none at 6.83 Å", "energy_meV_per_magnetic_atom": 0.1}, {"order": "spins opposed in all of the Np–Np pairs at 6.55 Å, all at 6.58 Å and none at 6.83 Å", "energy_meV_per_magnetic_atom": 0.1}]}, "structure": {"cell": {"a": 6.578, "b": 6.828, "c": 11.175, "beta": 124.19}, "sites": [["Rb", "2a", 0, 0, 0], ["K", "4e", 0.2144, 0.0419, 0.7236], ["Np", "2d", 0.5, 0, 0.5], ["F", "4e", 0.1663, 0.158, 0.4704], ["F", "4e", 0.226, 0.7386, 0.3944], ["F", "4e", 0.4162, 0.1068, 0.2798]], "relaxed_in": "r²SCAN", "starting_structure": "a calculated one from the Alexandria database"}, "ground_state": {"method": "r²SCAN", "program": "dft", "energy_above_hull_meV_per_atom": 66}, "notes_on_the_results": {"notes": ["By their coarse meshes of k-points, the list's energies can be several meV off.", "The lowest orders that were compared lie within 1 meV per magnetic atom of each other, so in this method the crystal would order only below about 10 K, if at all, unless other pairs of spins couple more strongly.", "The magnetic order is undecided, since the lowest states are too close to rank with confidence. One of them has opposed spins and no net moment, and the values are for another.", "This is the lowest state found from eight collinear starts. The list's distances and energies, per Np, are from rougher runs with fewer k-points, on the structure relaxed from parallel spins. The gap depends on the order: in r²SCAN and on the same k-points, another state, with opposed spins and no net moment, has a gap that is 0.05 eV wider. The list leaves out further states, from +0.1 up."]}}